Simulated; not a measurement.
{"formula": "B8O", "space_group": "Cm", "property": "spin–orbit splittings at the band edges", "method": {"name": "r²SCAN with spin–orbit coupling", "program": "dft", "known_error": "In our tests on 11 semiconductors with no atom heavier than tellurium, r²SCAN's split-off energies were typically 5% under the measured ones (in Carrier and Wei, arXiv:cond-mat/0403409), while its gaps are usually too narrow, and its spin splittings have had only one test against measurement (Sakano et al., arXiv:1205.3005)."}, "notes": ["The bands, and so the gap, were made self-consistent with spin–orbit coupling, with no atom moved.", "Coordinates of k are in the reciprocal axes of the conventional cell.", "The remaining notes are on the crystal's structure and ground state.", "The gap in r²SCAN is typically 20 to 30% too narrow, by our tests."], "structure": {"cell": {"a": 8.77, "b": 5.301, "c": 9.117, "beta": 110.2}, "sites": [["B", "2a", 0, 0, 0], ["B", "2a", 0.0739, 0, 0.655], ["B", "2a", 0.2031, 0, 0.9864], ["B", "2a", 0.3724, 0, 0.1438], ["B", "2a", 0.4973, 0, 0.4758], ["B", "2a", 0.5792, 0, 0.1527], ["B", "2a", 0.7053, 0, 0.4829], ["B", "2a", 0.8664, 0, 0.6534], ["B", "4b", 0.0023, 0.2204, 0.2065], ["B", "4b", 0.0751, 0.2609, 0.9216], ["B", "4b", 0.0768, 0.2349, 0.4134], ["B", "4b", 0.2022, 0.1659, 0.8186], ["B", "4b", 0.2068, 0.3305, 0.3138], ["B", "4b", 0.3672, 0.3344, 0.8245], ["B", "4b", 0.3714, 0.1698, 0.3094], ["B", "4b", 0.4949, 0.2373, 0.7179], ["O", "2a", 0.1029, 0, 0.5047], ["O", "2a", 0.4654, 0, 0.6264], ["O", "2a", 0.6107, 0, 0.0067]], "relaxed_in": "r²SCAN", "starting_structure": "a calculated one from the Materials Project"}, "values": {"r²SCAN_gap_without_the_coupling_eV": 2.45, "r²SCAN_gap_with_the_coupling_eV": 2.45, "valence_top_at": "zone-boundary point k = (1, 0, 0)", "conduction_bottom_at": "near k = (0, 0.56, 0)", "valence_spin_splitting_meV": 0, "valence_spin_splitting_coefficient_α_eV_Å": "under 0.05", "conduction_spin_splitting_meV": 0}, "ground_state": {"method": "r²SCAN", "program": "dft", "energy_above_hull_meV_per_atom": 20, "magnetic_order": "none"}, "notes_on_the_results": {"notes": ["Without the coupling, neither edge is a threefold level that lies clear of the other bands, so no split-off energy is given.", "Spins at the valence edge: the band's two branches lie within 1 meV of each other. Near the zone-boundary point k = (1, 0, 0) they have no splitting that is linear in k, or one with a coefficient under 0.05 eV Å.", "Spins at the conduction edge: the band's two branches lie within 1 meV of each other. The edge is a valley away from the k-points at which time reversal makes them meet, so it has no linear coefficient."]}, "run_times": {"this_property": ["r²SCAN+SOC single point with band energies (27 atoms, 63 k-points, with a search for the band edges over many further k-points): 50 s on 16 vCPUs (AMD EPYC)."]}}